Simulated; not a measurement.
{"material": "Ni₃Sn₄ on H-terminated diamond(001)", "family": "contacts to diamond", "design": {"semiconductor": "diamond", "face": "(001)", "contact": "Ni3Sn4", "termination": "H"}, "name": "Ni₃Sn₄ on H-terminated diamond(001)", "semiconductor": "diamond", "semiconductor_face": "(001)", "contact": "Ni3Sn4", "contact_structure": "relaxed from COD 2106093", "contact_space_group": "C2/m", "spin": "none, so any magnetic order is left out", "terminating_element": "H", "segregated_element": null, "method": "Periodic cells of alternating semiconductor and contact, each with two interfaces and its own orientation of the contact, which takes the strain. The learned potential PET-MAD chose each cell's endings and arrangement. Our DFT code then relaxed all but the semiconductor's middle in r²SCAN (PAW, 480 eV). A barrier joins r²SCAN's Fermi level to the bulk's HSE06 band edges through the electrostatic potential in that middle, with spin–orbit coupling in the valence edge. It and the interface energy are means of the cell's two interfaces. The interface energy is against the bulk semiconductor and the strained contact, whose strain energy is the learned potential's, at the chemical potentials given, which are in the middle of any range that is left free, and against the pure element for any added atoms. That with no reservoir has each cell at the potentials that favour it least, of those that the two crystals allow. A relaxation has settled once its forces are under 0.12 eV/Å and the next step promises under 0.03 eV, or once they are under 0.35 eV/Å and two steps have gained under 0.03 eV.", "check_against_measurements": {"summary": "This method failed its comparison with measurements on such contacts. Against published hole barriers of 38 contacts on bare or terminated diamond, it was 0.62 eV off (root mean square), and 0.31 eV too high on average. The difference between two contacts or terminations was 0.66 eV off, which ties with the 0.67 eV of predicting none. Compounds and interface energies are unchecked. That comparison came before terminated faces were made to keep their order, and a rerun of most of those cases was no better. The calculated gap is 5.30 eV, against a measured 5.47 (as quoted by Baumann and Nemanich, Journal of Applied Physics 83, 2072, 1998). So these values are this method's, and aren't known to be a real contact's.", "properties": {}}, "notes": ["with one cell, the barrier is that of the arrangement found, and another search could give a different one", "every interface is clean and at 0 K; the search lets the outer 3 to 4 Å of each crystal mix, which for a reactive metal can take up most or all of the contact, as that may be only 11 Å thick", "the search is short and can miss the lowest arrangement, and the barriers have no image lowering or band bending", "the k-mesh is shifted to leave out the zone's centre, so states at a band's very edge aren't sampled; a negative barrier means that the Fermi level lies in the band, and its size is rough", "VASP supplied the band edges' small steps from the k-mesh to the true extrema, and the spin–orbit shift", "each face has one terminating atom for each of its outer atoms, and the search favoured arrangements that keep that layer on it under the contact"], "caution": "Some of these results are doubtful; see the notes after them.", "electron_barrier_eV": 4.94, "hole_barrier_eV": 0.35, "hse06_band_gap_eV": 5.3, "interface_energy_J_per_m2": 0.69, "interface_energy_with_no_reservoir_J_per_m2": 0.81, "values_are": "means over the cells", "cells_without_a_result": 0, "barrier_standard_error_eV": 0.14, "barrier_standard_error_is": "from the 0.14 eV by which such a contact's cells usually scatter", "chemical_potentials_against_the_elements_eV": {"C": 0.0, "Ni": -0.29, "Sn": -0.21}, "cells": [{"contact_face": "(100)", "contact_strains_percent": [-3.3, -6.9], "area_angstrom2": 38.0, "formula": "C120H12Ni16Sn24", "electron_barrier_eV": 4.94, "hole_barrier_eV": 0.35, "interface_energy_J_per_m2": 0.69, "k_mesh": [6, 4, 1], "largest_force_eV_per_angstrom": 0.341, "relaxation_settled": true, "thickest_mixed_layer_angstrom": 0.0, "contact_atoms": 40, "contact_atoms_over_3.6_angstrom_from_the_semiconductors": 40, "structure_from_the_learned_potential": {"lattice_angstrom": [[5.035, 0.0, 0.0], [0.0, 7.553, 0.0], [-1.832, -3.392, 41.395]], "species": ["Sn", "Sn", "Ni", "Ni", "Ni", "Ni", "Sn", "Sn", "Sn", "Sn", "H", "H", "H", "H", "H", "H", "C", "C", "C", "C", "C", "C", "C", "C", "C", "C", "C", "C", "C", "C", "C", "C", "C", "C", "C", "C", "C", "C", "C", "C", "C", "C", "C", "C", "C", "C", "C", "C", "C", "C", "C", "C", "C", "C", "C", "C", "C", "C", "C", "C", "C", "C", "C", "C", "C", "C", "C", "C", "C", "C", "C", "C", "C", "C", "C", "C", "C", "C", "C", "C", "C", "C", "C", "C", "C", "C", "C", "C", "C", "C", "C", "C", "C", "C", "C", "C", "C", "C", "C", "C", "C", "C", "C", "C", "C", "C", "C", "C", "C", "C", "C", "C", "C", "C", "C", "C", "C", "C", "C", "C", "C", "C", "C", "C", "C", "C", "C", "C", "C", "C", "C", "C", "C", "C", "C", "C", "H", "H", "H", "H", "H", "H", "Sn", "Sn", "Sn", "Sn", "Ni", "Ni", "Ni", "Ni", "Sn", "Sn", "Sn", "Sn", "Ni", "Ni", "Sn", "Sn", "Sn", "Sn", "Ni", "Ni", "Ni", "Ni", "Sn", "Sn", "Sn", "Sn", "Ni", "Ni", "Sn", "Sn"], "cartesian_positions_angstrom": [[1.016, 2.58, -15.899], [1.016, 6.356, -15.9], [3.587, 2.581, -15.339], [3.587, 6.358, -15.337], [2.125, 4.467, -14.601], [2.125, 0.691, -14.602], [4.712, 0.694, -13.746], [4.712, 4.471, -13.746], [2.467, 2.579, -12.772], [2.462, 6.357, -12.769], [1.247, 1.259, -9.828], [1.243, 3.78, -9.827], [3.791, 1.26, -9.834], [3.806, 3.787, -9.836], [1.252, 6.29, -9.824], [3.792, 6.303, -9.827], [0.815, 1.259, -8.826], [0.81, 3.78, -8.826], [4.229, 6.297, -8.827], [4.231, 3.78, -8.827], [0.811, 6.294, -8.826], [4.231, 1.257, -8.833], [1.166, 2.519, -8.017], [1.165, 5.038, -8.014], [3.876, 2.518, -8.018], [1.164, -0.001, -8.012], [3.872, 7.554, -8.014], [3.87, 5.036, -8.016], [2.521, 2.522, -7.209], [2.519, 5.03, -7.203], [2.522, 7.559, -7.204], [-0.003, 5.035, -7.024], [-0.0, 7.554, -7.024], [0.002, 2.52, -7.025], [2.521, 1.266, -6.277], [2.519, 3.774, -6.276], [2.516, 6.295, -6.283], [5.034, 6.294, -6.174], [0.003, 1.261, -6.174], [5.034, 3.777, -6.173], [3.767, 1.256, -5.334], [1.273, 6.293, -5.339], [3.762, 3.776, -5.334], [1.272, 3.777, -5.336], [1.276, 1.258, -5.337], [3.759, 6.294, -5.338], [3.764, 2.516, -4.448], [1.271, 7.552, -4.45], [3.764, 5.036, -4.448], [1.272, 5.037, -4.446], [1.271, 2.515, -4.449], [3.764, 7.551, -4.446], [2.518, 0.0, -3.561], [2.518, 2.518, -3.561], [2.518, 5.036, -3.561], [0.0, 0.0, -3.561], [0.0, 2.518, -3.561], [0.0, 5.036, -3.561], [2.518, 1.259, -2.67], [2.518, 3.777, -2.67], [2.518, 6.294, -2.67], [0.0, 1.259, -2.67], [0.0, 3.777, -2.67], [5.036, 6.294, -2.67], [3.777, 6.294, -1.78], [3.777, 1.259, -1.78], [3.777, 3.777, -1.78], [1.259, 6.294, -1.78], [1.259, 1.259, -1.78], [1.259, 3.777, -1.78], [3.777, 7.553, -0.89], [3.777, 2.518, -0.89], [3.777, 5.036, -0.89], [1.259, 7.553, -0.89], [1.259, 2.518, -0.89], [1.259, 5.036, -0.89], [0.0, 5.036, 0.0], [0.0, 0.0, 0.0], [0.0, 2.518, 0.0], [2.518, 5.036, 0.0], [2.518, 0.0, 0.0], [2.518, 2.518, 0.0], [0.0, 6.294, 0.89], [0.0, 1.259, 0.89], [0.0, 3.777, 0.89], [2.518, 6.294, 0.89], [2.518, 1.259, 0.89], [2.518, 3.777, 0.89], [1.259, 3.777, 1.78], [1.259, 6.294, 1.78], [1.259, 1.259, 1.78], [3.777, 3.777, 1.78], [3.777, 6.294, 1.78], [3.777, 1.259, 1.78], [1.259, 5.036, 2.67], [1.259, 7.553, 2.67], [1.259, 2.518, 2.67], [3.777, 5.036, 2.67], [3.777, 7.553, 2.67], [3.777, 2.518, 2.67], [2.518, 2.518, 3.561], [2.518, 5.036, 3.561], [2.518, 0.0, 3.561], [5.036, 2.518, 3.561], [5.036, 5.036, 3.561], [5.036, 0.0, 3.561], [2.526, 1.259, 4.447], [5.023, 6.294, 4.451], [2.528, 6.294, 4.452], [2.524, 3.777, 4.45], [5.024, 3.776, 4.449], [5.028, 1.26, 4.45], [1.256, 3.771, 5.293], [1.261, 1.255, 5.288], [1.258, 6.291, 5.294], [3.774, 1.259, 5.384], [3.776, 6.29, 5.393], [3.774, 3.775, 5.385], [1.257, 2.51, 6.14], [1.258, 5.031, 6.144], [1.257, 0.0, 6.143], [3.774, 5.029, 6.316], [3.778, 2.519, 6.313], [3.773, 0.001, 6.312], [0.091, 5.03, 7.13], [0.093, 2.513, 7.126], [2.424, 2.516, 7.124], [2.421, 5.033, 7.131], [2.424, -0.002, 7.13], [0.089, 0.002, 7.128], [0.446, 3.77, 7.94], [2.058, 1.258, 7.932], [2.065, 3.772, 7.941], [2.068, 6.295, 7.942], [0.453, 6.294, 7.929], [0.44, 1.258, 7.944], [0.017, 3.78, 8.943], [2.501, 6.301, 8.945], [0.022, 6.297, 8.931], [2.495, 3.773, 8.945], [2.494, 1.257, 8.933], [-0.002, 1.259, 8.943], [3.836, 1.08, 11.897], [3.833, 4.86, 11.9], [1.592, 6.744, 12.876], [1.593, 2.968, 12.875], [4.183, 2.968, 13.729], [4.183, 6.745, 13.732], [2.72, 1.08, 14.464], [2.721, 4.856, 14.465], [0.256, 1.08, 15.028], [0.256, 4.855, 15.028], [2.987, 6.744, 16.203], [2.988, 2.967, 16.203], [1.611, 1.078, 17.153], [1.611, 4.854, 17.153], [0.2, 6.743, 18.059], [0.2, 2.967, 18.059], [2.952, 1.076, 19.268], [2.952, 4.853, 19.268], [0.445, 1.077, 19.825], [0.445, 4.854, 19.825], [4.033, 6.742, 20.698], [4.033, 2.965, 20.698], [1.525, 6.741, 21.258], [1.525, 2.965, 21.258], [4.276, 1.077, 22.465], [4.276, 4.854, 22.465], [2.864, 2.965, 23.373], [2.864, 6.741, 23.373], [1.488, 1.077, 24.32], [1.488, 4.854, 24.32]]}, "structure_relaxed_in_r2scan": {"lattice_angstrom": [[5.035, 0.0, 0.0], [0.0, 7.553, 0.0], [-1.806, -3.394, 41.45]], "species": ["Sn", "Sn", "Ni", "Ni", "Ni", "Ni", "Sn", "Sn", "Sn", "Sn", "H", "H", "H", "H", "H", "H", "C", "C", "C", "C", "C", "C", "C", "C", "C", "C", "C", "C", "C", "C", "C", "C", "C", "C", "C", "C", "C", "C", "C", "C", "C", "C", "C", "C", "C", "C", "C", "C", "C", "C", "C", "C", "C", "C", "C", "C", "C", "C", "C", "C", "C", "C", "C", "C", "C", "C", "C", "C", "C", "C", "C", "C", "C", "C", "C", "C", "C", "C", "C", "C", "C", "C", "C", "C", "C", "C", "C", "C", "C", "C", "C", "C", "C", "C", "C", "C", "C", "C", "C", "C", "C", "C", "C", "C", "C", "C", "C", "C", "C", "C", "C", "C", "C", "C", "C", "C", "C", "C", "C", "C", "C", "C", "C", "C", "C", "C", "C", "C", "C", "C", "C", "C", "C", "C", "C", "C", "H", "H", "H", "H", "H", "H", "Sn", "Sn", "Sn", "Sn", "Ni", "Ni", "Ni", "Ni", "Sn", "Sn", "Sn", "Sn", "Ni", "Ni", "Sn", "Sn", "Sn", "Sn", "Ni", "Ni", "Ni", "Ni", "Sn", "Sn", "Sn", "Sn", "Ni", "Ni", "Sn", "Sn"], "cartesian_positions_angstrom": [[0.993, 2.584, -15.936], [0.993, 6.36, -15.936], [3.58, 2.584, -15.35], [3.58, 6.36, -15.351], [2.11, 4.472, -14.674], [2.11, 0.696, -14.675], [4.729, 0.696, -13.756], [4.729, 4.471, -13.756], [2.493, 2.583, -12.811], [2.492, 6.36, -12.815], [1.236, 1.261, -9.85], [1.241, 3.777, -9.848], [3.796, 1.261, -9.839], [3.791, 3.781, -9.842], [1.234, 6.297, -9.845], [3.799, 6.297, -9.847], [0.808, 1.26, -8.843], [0.811, 3.781, -8.841], [4.225, 6.297, -8.84], [4.223, 3.778, -8.837], [0.811, 6.296, -8.836], [4.222, 1.261, -8.832], [1.173, 2.52, -8.034], [1.174, 5.037, -8.026], [3.864, 2.521, -8.025], [1.168, 0.004, -8.028], [3.863, 7.553, -8.028], [3.868, 5.039, -8.031], [2.517, 2.518, -7.216], [2.524, 5.036, -7.218], [2.514, 7.552, -7.218], [0.001, 5.039, -7.039], [-0.002, 7.559, -7.036], [0.004, 2.524, -7.038], [2.517, 1.257, -6.294], [2.517, 3.778, -6.293], [2.514, 6.294, -6.293], [5.035, 6.297, -6.187], [-0.0, 1.265, -6.184], [5.038, 3.783, -6.184], [3.762, 1.26, -5.348], [1.271, 6.297, -5.344], [3.764, 3.78, -5.348], [1.274, 3.778, -5.346], [1.273, 1.262, -5.347], [3.762, 6.296, -5.35], [3.761, 2.52, -4.455], [1.273, 7.557, -4.453], [3.763, 5.039, -4.453], [1.272, 5.036, -4.453], [1.274, 2.52, -4.453], [3.762, 7.553, -4.455], [2.518, 0.0, -3.561], [2.518, 2.518, -3.561], [2.518, 5.036, -3.561], [0.0, 0.0, -3.561], [0.0, 2.518, -3.561], [0.0, 5.036, -3.561], [2.518, 1.259, -2.67], [2.518, 3.777, -2.67], [2.518, 6.294, -2.67], [0.0, 1.259, -2.67], [0.0, 3.777, -2.67], [5.036, 6.294, -2.67], [3.777, 6.294, -1.78], [3.777, 1.259, -1.78], [3.777, 3.777, -1.78], [1.259, 6.294, -1.78], [1.259, 1.259, -1.78], [1.259, 3.777, -1.78], [3.777, 7.553, -0.89], [3.777, 2.518, -0.89], [3.777, 5.036, -0.89], [1.259, 7.553, -0.89], [1.259, 2.518, -0.89], [1.259, 5.036, -0.89], [0.0, 5.036, 0.0], [0.0, 0.0, 0.0], [0.0, 2.518, 0.0], [2.518, 5.036, 0.0], [2.518, 0.0, 0.0], [2.518, 2.518, 0.0], [0.0, 6.294, 0.89], [0.0, 1.259, 0.89], [0.0, 3.777, 0.89], [2.518, 6.294, 0.89], [2.518, 1.259, 0.89], [2.518, 3.777, 0.89], [1.259, 3.777, 1.78], [1.259, 6.294, 1.78], [1.259, 1.259, 1.78], [3.777, 3.777, 1.78], [3.777, 6.294, 1.78], [3.777, 1.259, 1.78], [1.259, 5.036, 2.67], [1.259, 7.553, 2.67], [1.259, 2.518, 2.67], [3.777, 5.036, 2.67], [3.777, 7.553, 2.67], [3.777, 2.518, 2.67], [2.518, 2.518, 3.561], [2.518, 5.036, 3.561], [2.518, 0.0, 3.561], [5.036, 2.518, 3.561], [5.036, 5.036, 3.561], [5.036, 0.0, 3.561], [2.528, 1.259, 4.454], [5.026, 6.295, 4.453], [2.524, 6.294, 4.45], [2.524, 3.776, 4.45], [5.023, 3.777, 4.453], [5.026, 1.258, 4.449], [1.257, 3.779, 5.294], [1.257, 1.26, 5.294], [1.258, 6.292, 5.294], [3.78, 1.259, 5.4], [3.774, 6.296, 5.398], [3.771, 3.78, 5.399], [1.259, 2.519, 6.143], [1.258, 5.035, 6.144], [1.256, -0.002, 6.141], [3.773, 5.038, 6.334], [3.776, 2.519, 6.33], [3.774, 0.001, 6.334], [0.091, 5.034, 7.134], [0.091, 2.515, 7.136], [2.427, 2.519, 7.135], [2.422, 5.033, 7.136], [2.421, 0.0, 7.136], [0.09, -0.001, 7.135], [0.451, 3.776, 7.945], [2.066, 1.261, 7.944], [2.075, 3.775, 7.951], [2.07, 6.293, 7.947], [0.443, 6.293, 7.947], [0.442, 1.256, 7.95], [0.023, 3.77, 8.952], [2.5, 6.295, 8.953], [0.017, 6.298, 8.955], [2.502, 3.774, 8.958], [2.489, 1.26, 8.953], [0.016, 1.257, 8.958], [3.799, 1.077, 11.915], [3.798, 4.857, 11.911], [1.562, 6.743, 12.857], [1.562, 2.967, 12.856], [4.181, 2.967, 13.774], [4.181, 6.743, 13.776], [2.71, 1.079, 14.451], [2.71, 4.855, 14.45], [0.262, 1.079, 15.036], [0.262, 4.855, 15.036], [2.97, 6.743, 16.213], [2.97, 2.967, 16.213], [1.591, 1.078, 17.18], [1.591, 4.855, 17.18], [0.175, 6.743, 18.072], [0.175, 2.966, 18.072], [2.948, 1.078, 19.282], [2.948, 4.855, 19.282], [0.449, 1.078, 19.84], [0.449, 4.855, 19.84], [4.035, 6.743, 20.708], [4.035, 2.966, 20.708], [1.536, 6.743, 21.267], [1.535, 2.966, 21.267], [4.309, 1.078, 22.477], [4.309, 4.854, 22.477], [2.893, 2.966, 23.369], [2.893, 6.743, 23.369], [1.514, 1.078, 24.336], [1.514, 4.855, 24.336]]}}], "notes_on_the_results": {"notes": ["at hole barriers under 0.59 eV the Fermi level is inside r²SCAN's own valence band, whose holes may hold the barrier up", "the search could add or remove atoms at the chemical potentials given, as if from a reservoir, and the interface energy includes what that gained; had the two crystals been their only source, with pure elements left over, the same cells would give 0.81 J/m², or less if those elements reacted in turn"]}, "run_times": ["structure search with the learned potential PET-MAD (172 atoms): 881 s on 16 vCPUs (Intel Xeon).", "r²SCAN relaxation in our DFT code (172 atoms): 358 s on 16 vCPUs (AMD EPYC).", "r²SCAN single point in our DFT code (172 atoms): 555 s on 16 vCPUs (AMD EPYC)."]}